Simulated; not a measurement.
{"formula": "BaInF5", "space_group": "C2/c", "property": "effective masses", "method": {"name": "r²SCAN without spin–orbit coupling or phonons, as the bare bands' conductivity masses, averaged over each edge's carriers at 300 K", "program": "The DFT code and BoltzTraP2 26.3.1", "known_error": "In our tests against HSE06 with spin–orbit coupling, r²SCAN's mean masses were 8% off for the electrons of 12 semiconductors and 13% off for the holes of nine, which were mostly too light."}, "notes": ["A carrier's mass is the harmonic mean over directions.", "The distance to the next band is the least at one k-point, among the states within 0.1 eV of the edge.", "The remaining notes are on the crystal's structure and ground state.", "The gap of a halide in r²SCAN is typically 25 to 35% too narrow, by our tests."], "caution": "The crystal's structure or ground state is in some doubt; see the notes after the results.", "structure": {"cell": {"a": 10.047, "b": 7.243, "c": 8.423, "beta": 114.93}, "sites": [["Ba", "4e", 0, 0.4564, 0.25], ["In", "4a", 0, 0, 0], ["F", "4e", 0, 0.0667, 0.25], ["F", "8f", 0.0086, 0.2856, 0.9735], ["F", "8f", 0.2218, 0.0152, 0.613]], "relaxed_in": "r²SCAN", "starting_structure": "a calculated one from the Alexandria database"}, "values": {"electron_mass_mₑ": 0.65, "electron_masses_by_direction_mₑ": {"along c": 0.61, "normal to the bc plane": 0.64, "along b": 0.69}, "electron_density_of_states_mass_mₑ": 0.64, "effective_density_of_conduction_states_at_300_K_per_cm3": 1.3e+19, "conduction_bottom_at": "Γ", "distance_to_the_next_conduction_band_eV": 2.13, "hole_mass_mₑ": 2.2, "hole_masses_by_direction_mₑ": {"normal to the bc plane": 0.82, "along c": 8.7, "along b": 19}, "hole_density_of_states_mass_mₑ": 7.6, "effective_density_of_valence_states_at_300_K_per_cm3": 5.2e+20, "valence_top_at": "Γ", "distance_to_the_next_valence_band_eV": 0.04}, "ground_state": {"method": "r²SCAN", "program": "dft", "energy_above_hull_meV_per_atom": 69, "magnetic_order": "none"}, "notes_on_the_results": {"notes": ["The remaining notes are on the crystal's structure and ground state.", "Another structure of this formula, one from the Materials Project in space group P2_1/c, lies 48 meV per atom below the crystal."]}, "run_times": {"this_property": ["r²SCAN single point with band energies, 5 runs (14 atoms, 45 k-points): from 8 s (bands at 60 k-points) to 26 s (bands at 295 k-points) on 16 vCPUs (AMD EPYC), summing to 75 s.", "r²SCAN single point with band energies (14 atoms, 45 k-points, bands at 14 k-points): 12 s on 4 vCPUs (AMD EPYC).", "BoltzTraP2, band interpolation and Boltzmann transport (14 atoms, 11 bands, 600 irreducible k-points): 45 s on 4 vCPUs (AMD EPYC).", "Together these used 24 vCPU-minutes."]}}